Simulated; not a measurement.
{"property": "hyperfine couplings of a paramagnetic defect, as ESR and ENDOR would see them", "host": "α-Al₂O₃", "formula": "Al2O3", "defect": "Sb on a site of Al", "symbol": "Sb_Al", "charge": -1, "spin_S": "1/2", "method": "Every coupling is calculated by DFT, and not measured, in the plane-wave PAW program VASP 6.6.1 (a patched build), with the tensors as in Szász, Hornos, Marsman and Gali (Phys. Rev. B 88, 075202). Each is under its method's name: the screened hybrid HSE06; DD-PBE0, an unscreened hybrid with a share of 1/ε∞ = 0.322 of exact exchange (with ε∞ from r²SCAN in our DFT code); the meta-GGA r²SCAN; or the GGA PBEsol. With less exact exchange a trapped carrier tends to spread further. The cell has 190 sites, on r²SCAN's lattice from our DFT code, with the Γ point alone, a cutoff of 400 eV and the PAW files Al_GW, O and Sb_d_GW. The starting structure and the spin came from an earlier search over sites, shapes and spins, in r²SCAN and HSE06 in our DFT code. HSE06 relaxed it at that spin, aiming at forces under 0.05 eV/Å. Each method was then made self-consistent at that one structure and spin, from HSE06's orbitals. The contact term includes VASP's perturbative term for the core's polarisation at O, which VASP finds with a GGA's potential in every method. It leaves out the frozen core's polarisation at Al and Sb. The calculation is scalar-relativistic, with no spin–orbit coupling, and so has no g shift and no orbital term. It has no vibrations either. Nuclear spins, moments and abundances are from EasySpin's table, after Stone (IAEA INDC(NDS)-0658 and 0650).", "lab_check": "For nuclei other than transition-metal guests' own, the method passed its check against 73 measured couplings of 45 centres: HSE06's median error in a coupling's size was 7%, with 65 within 30%. DD-PBE0's was 7%, r²SCAN's 10% and PBEsol's 19%. HSE06's median error in 16 measured quadrupole couplings' sizes was 8%, and 58 of 71 centres had the point group of their source's model. Signs weren't checked, and many of the measured values were read from abstracts or from others' tables. Another 8 measured centres have no finished calculation.", "known_error": "In tests in HSE06 on a few centres, the largest coupling of the atom with the most spin changed by up to 7% in a cell twice as large (5 centres, in SiC, AlN, Si₃N₄ and HfO₂), by up to 3% with a higher cutoff and finer grids (9 centres), and by under 1% when relaxed further (10). In the first two of those tests, weaker couplings changed by up to 11% and 6%. All of those were at the Γ point. For five more centres in smaller cells of InGaZnO₄, In₂O₃ and ZnO, three of them at a mean-value point, the higher cutoff and finer grids changed none by over 4%. In narrower gaps the spin reaches further, and the errors are larger: for Se⁺ in Si, in PBEsol, 512 sites on a mesh changed the nearest Si's coupling by about 20%, and a weaker one by over a factor of two. Each PAW file was tested on a few small radicals or free ions, against all-electron X2C in PySCF in the same functional, with the coupling's operator by our own code. Each isotope below has VASP's error in a for the worst test with s-like spin, and for the worst with pure p or d spin, whose a comes from polarisation alone, where there was such a test. Those errors are percentages of the all-electron HSE06 value, and a positive one lies on the side away from zero. With p or d spin, much of r²SCAN's and PBEsol's difference from HSE06 in a is this error in the core's treatment, so b and the atoms' spins compare the functionals more fairly. The field gradients weren't tested in that way. Quadrupole couplings of B, Zn, Ga, Ge and In may be somewhat off. Searching 47 defects again, with three times the random moves, found a state that was over 0.1 eV lower at 5 of their 154 stable charges (3%), all in oxides.", "definitions": "Couplings are for H = S·A·I, with the state's whole spin S, and include the sign of the isotope's magnetic moment. The isotropic part a is the contact term. The axial part b is half of the dipolar principal value of largest size, so an axial tensor has a + 2b along its axis and a − b across it. At g = 2, 28.0 MHz splits a line by 1 mT. Vzz is the electric field gradient's principal value of largest size, and η is |Vxx − Vyy|/|Vzz|. In the methods other than HSE06, b and Vzz are from the principal values whose axes lie nearest to HSE06's. An atom's spin is the net spin, in electrons, of all the space that is nearer to it than to any other atom, so a vacancy's is shared among its neighbours. The parts by angular momentum are those within its PAW sphere, which misses much of a diffuse orbital and can take in some of a neighbour's. Places are in Å from the defect's middle. They and the axes are in the Cartesian frame of the primitive cell below. A small v is a vacancy.", "notes": ["The quadrupole coupling of Al may be somewhat too small, through its PAW file."], "structure_in_HSE06": {"in_words": "One Sb lies 0.62 Å from a 6-fold site of Al, with 6 O at 2.08 to 2.61 Å.", "atoms_as_element_x_y_z_spin": ["Sb 0.00 0.00 0.00 0.54", "O 2.07 -0.11 0.24 0.03", "O -0.94 1.85 0.24 0.03", "O -1.13 -1.74 0.24 0.03"]}, "spin_on_all_atoms_by_element": {"HSE06": {"Al": 0.04, "O": 0.42, "Sb": 0.54}, "DD-PBE0": {"Al": 0.04, "O": 0.42, "Sb": 0.54}, "r²SCAN": {"Al": 0.04, "O": 0.43, "Sb": 0.54}, "PBEsol": {"Al": 0.05, "O": 0.45, "Sb": 0.5}}, "isotopes": {"¹²¹Sb": {"I": "5/2", "γ/2π_MHz/T": 10.255, "Q_barn": -0.543, "natural_abundance_percent": 57.21, "tests_on_radicals": {"with s-like spin": {"all_electron_a_in_HSE06_MHz": 2781, "VASP's_error_percent": {"HSE06": 3, "r²SCAN": -2, "PBEsol": 7}}, "with pure p spin": {"all_electron_a_in_HSE06_MHz": -213, "VASP's_error_percent": {"HSE06": 0, "r²SCAN": 128, "PBEsol": -37}}, "VASP's_error_in_b_in_HSE06_percent": 0}}, "¹⁷O": {"I": "5/2", "γ/2π_MHz/T": -5.774, "Q_barn": -0.0256, "natural_abundance_percent": 0.038, "tests_on_radicals": {"with s-like spin": {"all_electron_a_in_HSE06_MHz": -275, "VASP's_error_percent": {"HSE06": 3, "r²SCAN": 15, "PBEsol": 6}}, "with pure p spin": {"all_electron_a_in_HSE06_MHz": -58.8, "VASP's_error_percent": {"HSE06": 5, "r²SCAN": 69, "PBEsol": 19}}, "VASP's_error_in_b_in_HSE06_percent": 2}}, "²⁷Al": {"I": "5/2", "γ/2π_MHz/T": 11.103, "Q_barn": 0.1466, "natural_abundance_percent": 100.0, "tests_on_radicals": {"with s-like spin": {"all_electron_a_in_HSE06_MHz": 640, "VASP's_error_percent": {"HSE06": -1, "r²SCAN": -5, "PBEsol": 0}}, "with pure p spin": {"all_electron_a_in_HSE06_MHz": -118, "VASP's_error_percent": {"HSE06": 4, "r²SCAN": 11, "PBEsol": -4}}, "VASP's_error_in_b_in_HSE06_percent": 0}}}, "about_the_shells": "No symmetry was imposed on the runs. The approximate point group has those of the crystal's operations that keep the nearby atoms within 0.07 Å (0.2 Å in a flexible network, if its bonds match), and the main spins and their couplings within 15%, in HSE06 or on a mesh if one was run. Spins and tensors are averaged over it, since the supercell and its k-point often have less symmetry than the defect. Where they split like nuclei by more than that, the group found is too low. A shell is the nuclei of one element that lie about as far from the defect's middle and whose principal values match within about 5% of the largest, by symmetry or by chance. Its values are their mean, and its place, neighbours and axis are those of one of them. Only the defect's own atoms, those with the most spin and the most strongly coupled are given, and none that lies nearly as close to the defect's image in the next cell. The values are for one frozen structure, whose spin can be gathered on fewer atoms than ESR finds. A real centre that hops or tunnels between like distortions shows their average, and one on another of the host's sites may differ.", "approximate_point_group": "C3", "shells": [{"nucleus": "¹²¹Sb", "count": 1, "role": "the defect's own and the one with the most spin in HSE06", "place_Å": "0.00 0.00 0.00", "neighbours": "3 O at 2.08 Å", "spin_on_each_atom": {"HSE06": 0.537, "DD-PBE0": 0.543, "r²SCAN": 0.536, "PBEsol": 0.501}, "spin_in_its_sphere_in_HSE06": {"s": 0.004, "p": 0.455, "d": 0.009, "f": -0.001}, "isotropic_a_MHz": {"HSE06": -422, "DD-PBE0": -475, "r²SCAN": -829, "PBEsol": -62.5}, "axial_b_MHz": {"HSE06": 674, "DD-PBE0": 682, "r²SCAN": 674, "PBEsol": 630}, "principal_values_in_HSE06_MHz": [-1095, -1095, 926], "axis_of_b_in_HSE06": "0.00 0.00 1.00", "quadrupole_coupling_eQVzz/h_MHz": {"HSE06": 984, "DD-PBE0": 1005, "r²SCAN": 981, "PBEsol": 893}, "η_in_HSE06": 0.0}, {"nucleus": "¹⁷O", "count": 3, "place_Å": "-1.58 -0.05 -2.08", "from_the_nearest_atom_with_the_most_spin_Å": 2.61, "neighbours": "3 Al at 1.80 to 1.90 Å", "spin_on_each_atom": {"HSE06": 0.058, "DD-PBE0": 0.058, "r²SCAN": 0.059, "PBEsol": 0.059}, "spin_in_its_sphere_in_HSE06": {"s": 0.005, "p": 0.033}, "isotropic_a_MHz": {"HSE06": -48.1, "DD-PBE0": -49.1, "r²SCAN": -51.1, "PBEsol": -44.8}, "core's_part_of_a_in_HSE06_MHz": 5.16, "axial_b_MHz": {"HSE06": -7.24, "DD-PBE0": -7.3, "r²SCAN": -7.56, "PBEsol": -7.13}, "principal_values_in_HSE06_MHz": [-62.6, -40.9, -40.8], "axis_of_b_in_HSE06": "0.65 0.10 0.76", "quadrupole_coupling_eQVzz/h_MHz": {"HSE06": 2.96, "DD-PBE0": 3.0, "r²SCAN": 2.8, "PBEsol": 2.68}, "η_in_HSE06": 0.76}, {"nucleus": "¹⁷O", "count": 3, "place_Å": "0.94 1.42 2.39", "from_the_nearest_atom_with_the_most_spin_Å": 2.93, "neighbours": "4 Al at 1.88 to 2.00 Å", "spin_on_each_atom": {"HSE06": 0.051, "DD-PBE0": 0.051, "r²SCAN": 0.052, "PBEsol": 0.052}, "spin_in_its_sphere_in_HSE06": {"s": 0.004, "p": 0.021}, "isotropic_a_MHz": {"HSE06": -42.0, "DD-PBE0": -41.7, "r²SCAN": -45.3, "PBEsol": -45.5}, "core's_part_of_a_in_HSE06_MHz": 3.23, "axial_b_MHz": {"HSE06": -4.92, "DD-PBE0": -4.97, "r²SCAN": -5.22, "PBEsol": -4.8}, "principal_values_in_HSE06_MHz": [-51.9, -37.1, -37.0], "axis_of_b_in_HSE06": "0.38 0.68 0.62", "quadrupole_coupling_eQVzz/h_MHz": {"HSE06": 2.32, "DD-PBE0": 2.33, "r²SCAN": 2.24, "PBEsol": 2.15}, "η_in_HSE06": 0.38}, {"nucleus": "¹⁷O", "count": 3, "place_Å": "-0.94 1.85 0.24", "from_the_nearest_atom_with_the_most_spin_Å": 2.08, "neighbours": "3 Al at 1.81 to 1.92 Å and 1 Sb at 2.08 Å", "spin_on_each_atom": {"HSE06": 0.026, "DD-PBE0": 0.026, "r²SCAN": 0.026, "PBEsol": 0.029}, "spin_in_its_sphere_in_HSE06": {"s": -0.001, "p": 0.008}, "isotropic_a_MHz": {"HSE06": 5.77, "DD-PBE0": 6.25, "r²SCAN": 4.13, "PBEsol": 3.43}, "core's_part_of_a_in_HSE06_MHz": 1.79, "axial_b_MHz": {"HSE06": -3.87, "DD-PBE0": -3.91, "r²SCAN": -3.91, "PBEsol": -3.69}, "principal_values_in_HSE06_MHz": [10.7, 8.63, -1.98], "axis_of_b_in_HSE06": "0.14 -0.24 0.96", "quadrupole_coupling_eQVzz/h_MHz": {"HSE06": -2.19, "DD-PBE0": -2.23, "r²SCAN": -2.08, "PBEsol": -1.99}, "η_in_HSE06": 0.71}, {"nucleus": "²⁷Al", "count": 3, "place_Å": "-2.38 1.38 3.73", "from_the_nearest_atom_with_the_most_spin_Å": 4.63, "neighbours": "6 O at 1.85 to 2.00 Å", "spin_on_each_atom": {"HSE06": 0.002, "DD-PBE0": 0.002, "r²SCAN": 0.002, "PBEsol": 0.003}, "spin_in_its_sphere_in_HSE06": {"s": 0.001, "p": 0.001}, "isotropic_a_MHz": {"HSE06": 5.47, "DD-PBE0": 4.92, "r²SCAN": 6.1, "PBEsol": 8.49}, "axial_b_MHz": {"HSE06": 0.54, "DD-PBE0": 0.52, "r²SCAN": 0.56, "PBEsol": 0.6}, "principal_values_in_HSE06_MHz": [6.55, 5.02, 4.86], "axis_of_b_in_HSE06": "-0.29 0.72 0.63", "quadrupole_coupling_eQVzz/h_MHz": {"HSE06": 2.67, "DD-PBE0": 2.71, "r²SCAN": 2.53, "PBEsol": 2.54}, "η_in_HSE06": 0.29}, {"nucleus": "²⁷Al", "count": 1, "place_Å": "0.00 0.00 3.17", "from_the_nearest_atom_with_the_most_spin_Å": 3.17, "neighbours": "6 O at 1.88 to 2.00 Å", "spin_on_each_atom": {"HSE06": 0.026, "DD-PBE0": 0.025, "r²SCAN": 0.025, "PBEsol": 0.028}, "spin_in_its_sphere_in_HSE06": {"p": 0.001, "d": 0.002}, "isotropic_a_MHz": {"HSE06": -4.22, "DD-PBE0": -5.61, "r²SCAN": -4.54, "PBEsol": 4.57}, "axial_b_MHz": {"HSE06": 1.82, "DD-PBE0": 1.77, "r²SCAN": 1.76, "PBEsol": 2.05}, "principal_values_in_HSE06_MHz": [-6.04, -6.04, -0.58], "axis_of_b_in_HSE06": "0.00 0.00 1.00", "quadrupole_coupling_eQVzz/h_MHz": {"HSE06": 2.56, "DD-PBE0": 2.63, "r²SCAN": 2.44, "PBEsol": 2.33}, "η_in_HSE06": 0.0}, {"nucleus": "²⁷Al", "count": 1, "place_Å": "0.00 0.00 -3.13", "from_the_nearest_atom_with_the_most_spin_Å": 3.13, "neighbours": "6 O at 1.90 to 1.94 Å", "spin_on_each_atom": {"HSE06": 0.0, "DD-PBE0": 0.0, "r²SCAN": -0.001, "PBEsol": 0.0}, "spin_in_its_sphere_in_HSE06": {"s": -0.001, "p": -0.001, "d": -0.001}, "isotropic_a_MHz": {"HSE06": -4.57, "DD-PBE0": -4.64, "r²SCAN": -5.08, "PBEsol": -4.09}, "axial_b_MHz": {"HSE06": 0.52, "DD-PBE0": 0.52, "r²SCAN": 0.48, "PBEsol": 0.55}, "principal_values_in_HSE06_MHz": [-5.09, -5.09, -3.53], "axis_of_b_in_HSE06": "0.00 0.00 1.00", "quadrupole_coupling_eQVzz/h_MHz": {"HSE06": 1.9, "DD-PBE0": 1.92, "r²SCAN": 1.77, "PBEsol": 1.83}, "η_in_HSE06": 0.0}, {"nucleus": "²⁷Al", "count": 3, "place_Å": "-2.39 1.37 -2.81", "from_the_nearest_atom_with_the_most_spin_Å": 3.94, "neighbours": "6 O at 1.80 to 1.99 Å", "spin_on_each_atom": {"HSE06": 0.002, "DD-PBE0": 0.001, "r²SCAN": 0.002, "PBEsol": 0.002}, "spin_in_its_sphere_in_HSE06": {"p": 0.001}, "isotropic_a_MHz": {"HSE06": 3.53, "DD-PBE0": 3.25, "r²SCAN": 3.68, "PBEsol": 4.42}, "axial_b_MHz": {"HSE06": 0.48, "DD-PBE0": 0.47, "r²SCAN": 0.49, "PBEsol": 0.52}, "principal_values_in_HSE06_MHz": [4.5, 3.26, 2.83], "axis_of_b_in_HSE06": "-0.35 0.89 -0.29", "quadrupole_coupling_eQVzz/h_MHz": {"HSE06": -5.3, "DD-PBE0": -5.35, "r²SCAN": -5.09, "PBEsol": -5.09}, "η_in_HSE06": 0.62}], "agreement_between_methods": {"about": "Each is against HSE06. The overlap is 1 − Σ|s − s′|/Σ(|s| + |s′|) over all atoms, and is 1 where their spins are the same. The counts and the mean are over the shells above that have a principal value of 5 MHz or more in HSE06, and the mean is of the changes' sizes, in the principal value whose axis lies nearest to that of HSE06's largest.", "DD-PBE0": {"overlap_of_the_atoms'_spins": 0.99, "shells_with_the_same_sign_of_a": "7 of 7", "same_strongest_shell": true, "mean_change_in_the_largest_principal_value_percent": 7}, "r²SCAN": {"overlap_of_the_atoms'_spins": 0.99, "shells_with_the_same_sign_of_a": "7 of 7", "same_strongest_shell": true, "mean_change_in_the_largest_principal_value_percent": 13}, "PBEsol": {"overlap_of_the_atoms'_spins": 0.96, "shells_with_the_same_sign_of_a": "6 of 7", "same_strongest_shell": true, "mean_change_in_the_largest_principal_value_percent": 39}}, "host_crystal": {"space_group": "R-3c", "primitive_cell_Å": ["-4.7596 0.0000 0.0000", "2.3798 -4.1219 0.0000", "-2.3798 1.3740 4.3321"], "supercell_matrix": [[-2, -3, -1], [0, 2, -1], [3, 0, -1]], "nearest_image_Å": 12.7}, "run_times": ["a rough start in PBEsol or PBEsol+U, an HSE06 relaxation, and the couplings in HSE06 and then in the three other methods, in VASP (190 atoms): 4,993 s on 16 vCPUs (AMD EPYC)."]}